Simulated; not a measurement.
{"formula": "Ca2YAg3", "space_group": "P4/mmm", "property": "electron–phonon coupling and superconductivity", "method": {"name": "Harmonic phonons and their coupling to the electrons by linear response in r²SCAN, without spin–orbit coupling, and then the isotropic Eliashberg equations, with an assumed μ* of 0.13, the conventional value (arXiv:cond-mat/9604124), which we take at the phonons' root mean square energy", "program": "dft", "known_error": "In our tests on 39 superconductors it gave 0.3 to 5.5 times the measured transition temperature, and typically 1.3 times, on 20 its λ was typically 1.5 times the value inferred from experiment, and a few metals that hardly superconduct, or don't, got transitions of up to 12 K."}, "notes": ["The mesh of phonons stands for a supercell 11 Å wide. The electrons' smearing of 0.4 eV, with which the phonons were calculated, can hide a weak charge-density wave. For the sums over the Fermi surface, the phonons and their coupling were interpolated onto a much denser mesh.", "With an eighth of the points on the mesh for the Fermi surface, λ comes out within 1%. The full mesh's density of states is within 3% of the converged one. The phonons' own mesh wasn't refined. At q = (0, 0, 0.5), q = (0.5, 0, 0.5) and q = (0.5, 0.5, 0.5) in the reciprocal axes of the cell that is given, where a distortion would double the primitive cell, the phonons are merely interpolated, so an instability there could be missed.", "A transition temperature of zero means that none was found down to 0.1 K."], "structure": {"cell": {"a": 3.666, "c": 11.009}, "sites": [["Ca", "2g", 0, 0, 0.3308], ["Y", "1a", 0, 0, 0], ["Ag", "1d", 0.5, 0.5, 0.5], ["Ag", "2h", 0.5, 0.5, 0.1524]], "relaxed_in": "r²SCAN", "starting_structure": "a calculated one from the Alexandria database"}, "values": {"electron_phonon_coupling_lambda": 0.36, "lambda_by_the_element_that_moves": {"Ca": 0.09, "Y": 0.06, "Ag": 0.21}, "three_lowest_branches_share_of_lambda_percent": 30, "most_strongly_coupled_share_of_the_zone_that_gives_half_of_lambda_percent": 44, "superconducting_temperature_K": 0.0, "superconducting_temperature_at_other_mu_star_K": {"0.10": 0.2, "0.16": 0}, "superconducting_temperature_anisotropic_K": 0.0, "sommerfeld_coefficient_with_phonon_enhancement_mJ_per_K2_per_mol_of_formula_units": 14, "states_of_both_spins_at_fermi_level_per_eV_per_atom": 0.74, "plasma_energy_eV": 4.9, "root_mean_square_fermi_speed_1e6_m_per_s": 0.56, "coupling_weighted_logarithmic_mean_phonon_energy_meV": 9.4, "coupling_weighted_root_mean_square_phonon_energy_meV": 12, "lambda_times_mean_square_phonon_energy_meV2": 55, "phonon_energy_below_which_half_of_lambda_lies_meV": 8.5, "highest_phonon_energy_meV": 24}, "ground_state": {"method": "r²SCAN", "program": "dft", "energy_above_hull_meV_per_atom": 21, "magnetic_order": "none"}, "run_times": {"this_property": ["r²SCAN single point, 2 runs (6 atoms): 6 s (64 k-points) and 13 s (588 k-points) on 4 vCPUs (Intel Xeon).", "r²SCAN relaxation (6 atoms, 256 k-points, 2 steps): 11 s on 4 vCPUs (Intel Xeon).", "r²SCAN DFPT electron–phonon coupling with its ground state, Boltzmann resistivity and Eliashberg equations (6 atoms, 432 k-points, 16-point q-mesh, 8,192-point fine k- and q-mesh): 7.6 min on 60 vCPUs (Intel Xeon).", "Together these used 7.6 vCPU-hours."]}}